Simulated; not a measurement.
{"formula": "Ag6PtF12", "space_group": "R-3", "property": "a calculation that gave no result", "of": {"calculation": "the phonons' Boltzmann equation", "settings": {"functional": "r2SCAN", "temperature": 300, "grain": 100}}, "method": {"name": "the phonons' Boltzmann equation, for the crystal as relaxed in r²SCAN", "program": "dft"}, "notes": ["The remaining notes are on the crystal's structure and ground state.", "Without a U, r²SCAN can turn an insulating oxide or halide with moments into a metal.", "r²SCAN can give a metal moments that are too large, or that the real one lacks, and can choose the wrong order."], "structure": {"cell": {"a": 10.058, "c": 9.688}, "sites": [["Ag", "18f", 0.0394, 0.2494, 0.6482], ["Pt", "3a", 0, 0, 0], ["F", "18f", 0.0198, 0.229, 0.3965], ["F", "18f", 0.0599, 0.1839, 0.8898]], "relaxed_in": "r²SCAN", "starting_structure": "a calculated one from the Alexandria database"}, "ground_state": {"method": "r²SCAN", "program": "dft", "energy_above_hull_meV_per_atom": 0, "magnetic_order": "ferromagnetic"}, "notes_on_the_results": {"notes": ["The conductivity isn't settled, since in 24 of the 37 pairs of displaced supercells the electrons settled with other magnetic moments than the crystal's at rest. The supercells have other k-points and another smearing than the ground state, which can change a metal's moments too.", "The remaining notes are on the crystal's structure and ground state.", "The ground state's Fermi level lies about 0.3 eV below a gap of about 1.5 eV, with 2 holes between them for every 19 atoms."]}, "run_times": {"this_calculation": ["Drawing of randomly displaced supercells: 2 s on 4 vCPUs (AMD EPYC).", "r²SCAN single point, 78 runs (spin-polarised): from 28 s (57 atoms, 18 k-points) to 4.2 min (95 atoms, 36 k-points) on 16 vCPUs (AMD EPYC), summing to 2.2 h.", "Together these used 35 vCPU-hours."]}}